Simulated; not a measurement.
{"formula": "C2H14N2O6P2", "space_group": "P2_1/c", "property": "band gap", "method": {"name": "HSE06, without phonons or spin–orbit coupling, but for the values that name the coupling", "program": "dft", "known_error": "In our tests on crystals of molecules or rare-gas atoms, HSE06's gap was 2 to 4.6 eV narrower than our G₀W₀'s and 3.8 narrower than one measured band gap, though 0.3 above one edge of absorption."}, "structure": {"cell": {"a": 4.62, "b": 15.582, "c": 6.37, "beta": 102.94}, "sites": [["C", "4e", 0.0344, 0.0254, 0.1043], ["H", "4e", 0.0597, 0.1536, 0.1954], ["H", "4e", 0.1253, 0.5106, 0.2979], ["H", "4e", 0.1675, 0.134, 0.9614], ["H", "4e", 0.1991, 0.6323, 0.533], ["H", "4e", 0.2575, 0.0116, 0.198], ["H", "4e", 0.1895, 0.6476, 0.0272], ["H", "4e", 0.4416, 0.7547, 0.8627], ["P", "4e", 0.4164, 0.1746, 0.5997], ["O", "4e", 0.1059, 0.1888, 0.4647], ["O", "4e", 0.3995, 0.6248, 0.0426], ["O", "4e", 0.4375, 0.1307, 0.8137], ["N", "4e", 0.0149, 0.1183, 0.0537]], "relaxed_in": "r²SCAN+rVV10", "starting_structure": "a measured one from the Crystallography Open Database"}, "values": {"band_gap_eV": 7.9, "gap_type": "direct", "valence_top_at": "Γ", "conduction_bottom_at": "Γ", "least_direct_gap_eV": 7.9, "band_gap_with_spin_orbit_eV": 7.9}, "ground_state": {"method": "r²SCAN+rVV10", "program": "dft", "energy_above_hull_meV_per_atom": 87, "band_gap_eV": 6.66, "magnetic_order": "none"}, "notes_on_the_results": {"notes": ["Spin–orbit coupling doesn't change the gap in r²SCAN on this structure, and so is taken not to change HSE06's.", "The remaining notes are on the crystal's structure and ground state.", "Its volume ends 6% smaller than in the measured structure from which it began. The calculation leaves out thermal and zero-point expansion."]}, "run_times": {"this_property": ["HSE06 single point with band energies (52 atoms, 12 k-points, bands at 7 k-points): 24 s on 16 vCPUs (Intel Xeon).", "r²SCAN single point (52 atoms, 20 k-points): 30 s on 4 vCPUs (Intel Xeon).", "r²SCAN single point (52 atoms, 96 k-points): 19 s on 16 vCPUs (Intel Xeon).", "r²SCAN single point with band energies, 2 runs (52 atoms, 20 k-points): 11 s (bands at 14 k-points) and 19 s (bands at 64 k-points) on 16 vCPUs (Intel Xeon).", "r²SCAN+SOC single point with band energies (52 atoms, 20 k-points, with a search for the band edges over many further k-points): 25 s on 16 vCPUs (Intel Xeon).", "Together these used 28 vCPU-minutes.", "Of these, the runs added for a study of the band edges with spin–orbit coupling (methods run: r²SCAN, r²SCAN+SOC) used 22 vCPU-minutes.", "A calculation may also rest on runs that weren't added for it."]}}